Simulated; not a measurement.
{"formula": "CaAgPO4", "space_group": "Cmcm", "property": "spin–orbit splittings at the band edges", "method": {"name": "r²SCAN with spin–orbit coupling", "program": "dft", "known_error": "In our tests on 11 semiconductors with no atom heavier than tellurium, r²SCAN's split-off energies were typically 5% under the measured ones (in Carrier and Wei, arXiv:cond-mat/0403409), while its gaps are usually too narrow, and its spin splittings have had only one test against measurement (Sakano et al., arXiv:1205.3005)."}, "notes": ["The bands, and so the gap, were made self-consistent with spin–orbit coupling, with no atom moved.", "The crystal has an inversion, which with time reversal keeps every level twofold, so no band's spins are split.", "Coordinates of k are in the reciprocal axes of the conventional cell.", "The remaining notes are on the crystal's structure and ground state.", "r²SCAN puts Cu's and Ag's filled d levels too high, so such a compound's gap is typically 0.8 to 1.5 eV too narrow, and can close."], "values": {"r²SCAN_gap_without_the_coupling_eV": 2.54, "r²SCAN_gap_with_the_coupling_eV": 2.51, "valence_top_at": "near k = (0.14, 1, 0.5)", "conduction_bottom_at": "Γ", "valence_spin_splitting_meV": 0, "valence_spin_splitting_coefficient_α_eV_Å": 0, "conduction_spin_splitting_meV": 0, "conduction_spin_splitting_coefficient_α_eV_Å": 0}, "structure": {"cell": {"a": 5.625, "b": 9.147, "c": 6.992}, "sites": [["Ag", "4c", 0, 0.3144, 0.25], ["Ca", "4a", 0, 0, 0], ["P", "4c", 0, 0.6554, 0.25], ["O", "8f", 0, 0.2467, 0.5721], ["O", "8g", 0.2236, 0.5541, 0.25]], "relaxed_in": "r²SCAN", "starting_structure": "a calculated one, made by putting other elements into a structure from the Materials Project or the Crystallography Open Database and relaxing it with the learned potential PET-OMat"}, "ground_state": {"method": "r²SCAN", "program": "dft", "energy_above_hull_meV_per_atom": 21, "magnetic_order": "none"}, "notes_on_the_results": {"notes": ["Without the coupling, neither edge is a threefold level that lies clear of the other bands, so no split-off energy is given."]}, "run_times": {"this_property": ["r²SCAN+SOC single point with band energies (14 atoms, 60 k-points, with a search for the band edges over many further k-points): 18 s on 16 vCPUs (AMD EPYC)."]}}